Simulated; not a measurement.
{"material": "amorphous Zn₄₃Sn₃₇In₂₀ oxide", "nominal_atomic_percent": {"In": 8.1, "O": 59.51, "Sn": 14.98, "Zn": 17.41}, "how_its_cells_were_made": "The learned potential PET-MAD-S 1.6 cooled 6 melts of about 100 atoms (starting temperature 3100 to 3700 K) at 69 to 81 K/ps, with its pressure corrected to DFT's, to 45% of their starting temperature, and then to 300 K in a few ps. VASP, in r²SCAN+rVV10 without spin, then relaxed each glass's atoms and volume at 0 K. Springs kept the hot anions from pairing. So fast a quench leaves more disorder than a real glass has, and the composition may really crystallise or unmix.", "cell": "Number 4 of 6. One cell's values scatter about the glass's.", "atoms_in_the_cell": {"In": 8, "O": 59, "Sn": 15, "Zn": 17}, "structure": {"method": "A learned potential's quench, last relaxed in r²SCAN+rVV10 by our DFT code.", "cubic_cell_side_angstrom": 10.717, "positions_angstrom": {"In": [[9.01, 2.52, 8.32], [7.49, 3.46, 0.56], [10.11, 7.94, 10.35], [10.09, 5.6, 3.01], [6.86, 9.62, 5.24], [10.33, 2.67, 1.94], [1.29, 9.72, 7.6], [10.46, 1.24, 5.5]], "O": [[5.67, 1.32, 2.05], [7.51, 10.24, 3.28], [1.05, 10.29, 5.39], [2.17, 5.49, 7.03], [6.91, 9.87, 0.63], [2.68, 8.34, 8.58], [2.9, 8.56, 3.34], [3.03, 6.29, 1.81], [10.27, 8.87, 8.48], [1.59, 8.76, 0.52], [5.85, 7.95, 2.58], [3.6, 3.47, 2.77], [8.3, 6.26, 7.38], [4.18, 2.77, 5.5], [7.53, 2.35, 6.8], [0.12, 6.56, 1.2], [6.58, 2.78, 4.27], [4.67, 2.39, 8.17], [4.92, 10.11, 9.21], [3.27, 5.29, 9.95], [1.28, 1.34, 1.37], [0.84, 3.97, 3.04], [7.24, 1.9, 9.75], [7.73, 10.14, 8.93], [3.41, 2.45, 0.02], [9.06, 4.37, 1.6], [9.65, 9.76, 0.67], [3.85, 10.32, 1.25], [1.81, 2.96, 8.37], [3.38, 8.44, 5.91], [5.85, 5.31, 2.84], [0.19, 6.29, 9.16], [5.91, 8.05, 7.84], [0.91, 3.7, 0.34], [8.56, 5.29, 4.38], [8.93, 9.7, 5.63], [2.73, 1.02, 3.54], [3.14, 0.17, 6.72], [5.88, 5.22, 8.5], [6.59, 7.54, 5.23], [4.78, 7.94, 10.66], [5.66, 4.36, 0.34], [5.01, 10.19, 4.19], [10.05, 1.63, 10.01], [8.77, 7.36, 2.84], [9.29, 2.25, 4.14], [9.76, 3.73, 6.71], [10.2, 0.85, 7.47], [1.44, 2.59, 5.77], [2.01, 0.15, 9.39], [6.31, 4.81, 5.68], [8.48, 1.69, 1.5], [0.62, 7.78, 6.3], [7.96, 7.39, 10.16], [5.94, 0.04, 6.71], [1.0, 6.62, 3.94], [3.82, 5.84, 4.68], [8.73, 4.18, 9.65], [0.17, 9.12, 2.94]], "Sn": [[7.14, 6.61, 3.55], [4.57, 3.89, 9.46], [3.29, 9.39, 10.22], [6.38, 6.37, 6.89], [1.53, 7.64, 2.22], [8.15, 3.65, 5.41], [5.68, 9.95, 2.24], [2.25, 6.81, 5.55], [4.96, 4.16, 4.23], [3.71, 1.59, 1.83], [6.44, 8.67, 9.73], [1.42, 1.96, 10.09], [8.41, 0.42, 10.6], [3.03, 10.09, 4.69], [3.01, 2.12, 7.01]], "Zn": [[0.82, 4.17, 6.99], [10.01, 7.04, 7.51], [10.33, 4.98, 10.51], [7.73, 5.73, 9.21], [0.71, 10.29, 1.46], [2.16, 6.42, 8.83], [4.44, 9.32, 7.37], [8.91, 9.21, 2.43], [10.5, 8.81, 4.84], [5.86, 1.77, 5.9], [2.25, 4.53, 1.52], [7.47, 1.49, 3.15], [4.59, 6.14, 0.55], [8.99, 9.99, 7.52], [2.12, 2.88, 4.02], [6.05, 0.87, 8.54], [4.26, 7.09, 3.23]]}}, "density": {"method": "The volume that VASP's r²SCAN+rVV10 gave after the learned potential's quench.", "known_error": "It was 4% from the measured density (root mean square) in 45 oxide glasses and dense films.", "g_per_cm3": 6.41}, "thermal_conductivity": {"method": "Calculated by the harmonic theory of Allen and Feldman, in r²SCAN+rVV10 without spin, by our plane-wave PAW DFT code. That relaxed the cell's atoms again at its volume, to 0.003 eV/Å, and found its force constants by perturbation theory, at 500 eV and Γ. They were interpolated to 4×4×4 wavevectors, with the long-ranged forces of the Born charges. A mode's diffusivity sums its couplings to the others by the heat flux, and we gave that sum's delta function a Gaussian's standard deviation of 0.99 meV, which is four spacings of the lower half of the modes. The modes have Bose–Einstein statistics, and the structure is frozen at every temperature. Anharmonicity, the long free paths of sound waves, any electrons' heat and a film's interfaces are left out.", "known_error": "It usually reads low, and it failed its check on films. For about 55 bulk oxide glasses at room temperature, it gave a median 0.8 of the measured value, and 0.65 to 1.1 for eight in ten. About a quarter of those were measured as diffusivities, which we multiplied by our own heat capacities. For 19 oxide and nitride films the median was 0.8 too, but that range was 0.5 to 1.6, and it predicted the changes between one laboratory's films no better than assuming none. In–Zn and In–Ga–Zn oxides read 0.45 to 0.75, and no oxide of Hf or Zr could be checked. Other temperatures are nearly unchecked, and the cold values can be much lower still, as Si₃N₄'s was at 100 K.", "at_300_k_w_per_m_k": 0.832, "along_x_y_and_z_at_300_k_w_per_m_k": [0.813, 0.828, 0.855], "by_temperature_w_per_m_k": {"100 K": 0.469, "150 K": 0.616, "200 K": 0.716, "250 K": 0.784, "300 K": 0.832, "400 K": 0.889, "500 K": 0.921, "600 K": 0.939}}, "dielectric_response": {"method": "Perturbation theory in r²SCAN+rVV10 by our DFT code, on a shifted 2×2×2 mesh, with the ions' part from the harmonic modes at Γ. One soft mode can dominate that part in a cell.", "known_error": "These weren't themselves checked against measurements. In 356 oxide cells both constants were a median 2% above those of a method in VASP, whose static constant erred by about 25% against measured oxides. That one was 1.6 to 1.8 times too high for five of nine films with much La or Zr, and only 0.4 to 0.6 of the four highest measured constants, those of Nb₂O₅, SrTa₂O₆, LaLuO₃ and a bismuth borate.", "electronic_dielectric_constant": 4.34, "static_dielectric_constant": 20.4, "mean_born_charges_e": {"In": 3.28, "O": -2.1, "Sn": 4.04, "Zn": 2.17}}, "run_times": ["r²SCAN+rVV10 relaxation, perturbation theory with a field and Allen–Feldman sums in our DFT code (99 atoms): 568 s on 16 vCPUs (AMD EPYC)."]}